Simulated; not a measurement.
{"formula": "Li2ZnSnSe4", "space_group": "Pc", "property": "point defect", "of": {"defect": "Mg on Li's site", "site": ["Li", "2a", 0.2534, 0.335, 0.755]}, "method": {"name": "HSE06 supercell at one k-point, with the atoms held where r²SCAN left them after a search in PBEsol, and corrected for its size", "program": "VASP 6.6.1, with our DFT code for the band gap and the permittivities, and pydefect 0.10.1 for the correction"}, "notes": ["This Mg has its usual valence at a charge of +1, so at −1 the last electrons may be trapped on the host's atoms beside it, or lie in its own 3s shell. Only the nearest neighbours are listed, so longer bonds may be left out.", "The remaining notes are on the crystal's structure and ground state.", "The gap in r²SCAN is typically 20 to 30% too narrow, by our tests."], "caution": "Some of these results are doubtful; see the notes after them.", "structure": {"cell": {"a": 6.732, "b": 7.068, "c": 10.738, "beta": 128.78}, "sites": [["Li", "2a", 0, 0.1598, 0], ["Li", "2a", 0.2534, 0.335, 0.755], ["Zn", "2a", 0.7475, 0.3249, 0.2509], ["Sn", "2a", 0.4995, 0.1729, 0.5028], ["Se", "2a", 0.1166, 0.1822, 0.4982], ["Se", "2a", 0.382, 0.3277, 0.2515], ["Se", "2a", 0.6275, 0.1673, 0.0086], ["Se", "2a", 0.8689, 0.3455, 0.7507]], "relaxed_in": "r²SCAN", "starting_structure": "a measured one from the Crystallography Open Database"}, "values": {"host_band_gap_eV": 2.57, "stable_charges": null, "transition_levels": [{"charges": "+1/-1", "above_valence_band_eV": null, "below_conduction_band_eV": null}]}, "ground_state": {"method": "r²SCAN", "program": "our DFT code", "energy_above_hull_meV_per_atom": 0, "magnetic_order": "none"}, "notes_on_the_results": {"notes": ["Charges from +1 to −3 were calculated, in a supercell of 48 atoms whose images lie 9.8 Å apart. There, at one mean-value k-point, away from Γ, VASP relaxed 24 defect structures with PBEsol, and then, with r²SCAN, the best at each charge that the defect held. A relaxation stops, often at its first step in the second functional, once it is predicted to gain under 4 meV more in the first or 8 meV in the second, and that gain is counted. One that runs out of steps may have up to 50 meV left. The size correction (after Kumagai and Oba) uses a static permittivity of 7.5 to 8.3 by axis. Of two sites it is on the one that is lowest at a charge of +1, by 0.02 eV in PBEsol. Its other charges were started only there, and on another site its levels may differ.", "VASP then ran HSE06 on four of the defect's structures and on the perfect cell, with the atoms held. Those are the states that were stable in r²SCAN or might become so, and the hybrid hasn't tested any other charge. The valence-band top is the perfect cell's highest level, moved by r²SCAN's step from its k-point to the true top, and the gap of 2.6 eV is HSE06's by our DFT code. These values leave out spin–orbit coupling, which narrows the ground state's gap by 0.10 eV.", "As the Fermi level rises through the gap, the defect's charge seems to go from +1 to −1. (+1/−1) isn't settled: at a charge of 0, the study in r²SCAN, with self-interaction taken out, traps its electron, and the hybrid binds it less than that study does, and by under 0.6 eV if at all, on a structure from that study. Whatever that state's energy, the charges +1 and −1 cross 2.22 eV above the valence-band top and 0.36 eV below the conduction-band bottom, so the donor level is at least that deep. The charge of −1 may not be stable at all, since the state at a charge of 0 may lie lower.", "Counting from the valence-band top, the study from r²SCAN's energies, in the same gap, has (+1/0) at 1.92 eV; (0/−1) unsettled at 2.28 eV. That study's energy at a charge of 0 isn't plain r²SCAN's, whose self-interaction tends to spread a carrier. The trapped electron's energy is taken from its orbital, as calculated in the same structure without that carrier. Not all of that study's levels are settled.", "At a charge of +1, it has 4 Se at 2.60 Å, where Li had 4 Se at 2.54 to 2.56 Å. At a charge of −1, it has 4 Se at 2.52 to 2.61 Å, where Li had 4 Se at 2.54 to 2.56 Å, and one Se atom has moved 1.0 Å towards the defect's site.", "With self-interaction taken out, the study in r²SCAN traps an electron 0.65 eV from the conduction-band bottom, at a charge of 0. Methods can differ by half an eV or more on such a carrier, even on one structure.", "These further numbers aren't settled. A state at a charge of 0 isn't counted, since a carrier is bound less than in r²SCAN with its self-interaction taken out. If it is counted, then by HSE06's own states, at +1, 0 and −1, the metastable (+1/0) lies 0.25 eV below the conduction-band bottom.", "HSE06 often makes so wide a gap too narrow, by a few tenths of an eV or, in the widest, by over 2 eV, so levels may lie further from one edge or both than is given, and one just inside the true gap may be missed."], "on_the_method": {"known_error": "Twenty donors' levels were 0.13 eV from measured ones on average, but the eight deeper than 0.1 eV were 0.3 off and the worst 1.2."}}, "run_times": {"this_property": ["Our DFT code, r²SCAN single point (16 atoms, 36 k-points): 26 s on 4 vCPUs (Intel Xeon).", "Our DFT code, HSE06 single point with band energies (16 atoms, 36 k-points, bands at 3 k-points): 4.6 min on 16 vCPUs (Intel Xeon).", "Our DFT code, r²SCAN single point with band energies (16 atoms, 54 k-points, bands at 4 k-points): 28 s on 4 vCPUs (Intel Xeon).", "Our DFT code, r²SCAN DFPT Γ-point phonons, permittivity and Born charges with their ground state (16 atoms, 36 k-points, further k-points of its own for the field's response): 2.0 min on 16 vCPUs (AMD EPYC).", "pydefect, finite-size charge corrections, 31 runs: 2 to 3 s each on 4 vCPUs, summing to 73 s.", "Its runs, timed or not, include those on the perfect crystal, and the semilocal search for the defect's structures."]}}